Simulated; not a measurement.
{"material": "amorphous SiO₂/largely crystalline HfO₂ with an oxide layer of Pm", "family": "dipole layers between amorphous silica and largely crystalline hafnia", "design": {"dopant": "Pm", "codopant": null, "share": 50}, "added_cations_1e14_per_cm2": {"Pm": 7.26}, "method": "Learned potentials made this structure. NEP89 quenched the two films, and PET-MAD relaxed them, and then, with every mass set to 25 u, melted the middle of the stack at 5000 K, held it at 3200 K for 4.5 ps, cooled it to 1400 K in 9 ps and then to 100 K, and relaxed it. r²SCAN in our DFT code at 500 eV (PAW, Γ point, dipole correction) then relaxed it for up to 12 steps, towards 0.12 eV/Å. Atoms tagged 0 stayed where the potentials put them, and those tagged 2 moved as one body. The undoped stacks' and crystalline oxides' values were calculated beforehand in our DFT code, with the same PAW files. A threshold shift is the vacuum step of a blank, which is the same stack with a layer of HfO₂, less this stack's. The learned potential is poor for open 4f shells, so it melted La in place of Pm, and only the DFT relaxation tells the two apart. There Pm is trivalent, with its 4f electrons held in the core, so their levels are left out of the gap.", "check_against_measurements": "This method missed its check: for six elements, differences between mean shifts were 0.32 V off, where 0.25 was allowed and predicting no change gives 0.44. That supports a large change's direction, and not its size. The other quantities are unchecked. No measured shift was compared for Pm.", "limits": "There is no silicon channel, gate metal or fixed charge, and the layer was put at the interface by hand. The potentials have no explicit long-range electrostatics. PET-MAD's energies favour large dipoles more than r²SCAN's do, so it probably exaggerates differences between layers. The slab's free faces can set its gap. The melt's height is fixed by an assumed volume for each oxide, which the added thickness mostly repeats.", "note": "This is one small glass. Its step scatters from glass to glass by 0.6 to 1.2 V, depending on the layer, so only the mean of many is a prediction. A state's shares are as our DFT code divides it among the atoms, and another division would give other shares.", "caution": "Some of these results are doubtful; see the notes after them.", "zero_of_the_shifts": "The blank only adds HfO₂ to HfO₂, which should shift nothing, yet its vacuum step lies 0.26 ± 0.05 V from that of the stack with no layer, for an unknown cause. So the zero of these shifts is unsure by about that much, and those from the blank were mostly more negative than the measured ones.", "threshold_shift_of_all_cells_V": {"mean": -0.532, "standard_error": 0.08, "cells": 127, "mean_from_the_stack_with_no_layer": -0.267}, "r2SCAN": {"vacuum_step_hafnia_less_silica_eV": -0.908, "slab_gap_eV": 4.304, "highest_filled_state_shares": {"Si": 0.0, "O": 0.95, "Hf": 0.04, "Pm": 0.0}, "lowest_empty_state_shares": {"Si": 0.03, "O": 0.46, "Hf": 0.24, "Pm": 0.27}, "threshold_shift_V": -1.067, "largest_force_left_eV_per_angstrom": 0.084, "dopants": {"Pm": {"effective_coordination_number": 5.08, "oxygen_bond_angstrom": 2.353, "share_of_its_oxygens_on_Si": 0.52, "share_of_its_oxygens_on_Hf": 0.48}}, "Si_O_Si_bridges": 40, "oxygens_on_one_Si": 16, "O_O_bonds": 0}, "structure_from_the_learned_potentials": {"cell_angstrom": [10.5, 10.5, 30.0], "elements": "Si Si O O O Si O Si Si O O Si O O Si O O O O O O Si O O Si Si Si Si O O O Si O O O O Si O Si O O O O O Si O O O Si O O Si O Si O O Si O O O Si O Si O O O O O Si O Si O O O O Hf O Hf O Hf O O Hf O Hf Hf O O Hf O O O Hf O Hf O Hf O O O Hf O Hf O Hf Hf O Hf O O O O O O O O O O O O Hf O O O O Hf Hf O O Hf O O O Hf Hf Hf O Hf O O Hf O O O O Pm O O Pm O O O Pm O O Pm O O Pm O Pm O Pm Pm", "tags": "01101100010001111011011010111101100111011111110010010011101000001100010021211111222212222112121221111122111221211121212122121212122221222111221111111111111111111111", "positions_angstrom": [[5.265, 9.789, 6.533], [7.571, 5.725, 9.564], [3.402, 5.597, 16.065], [4.364, 3.748, 6.938], [8.617, 5.189, 10.684], [3.785, 3.98, 16.283], [2.082, 4.79, 7.588], [4.171, 7.804, 8.546], [0.012, 1.104, 7.26], [2.213, 0.521, 14.916], [4.382, 6.175, 8.266], [0.307, 8.926, 6.268], [2.952, 1.602, 7.743], [5.27, 3.847, 17.04], [8.949, 9.152, 11.588], [8.885, 3.928, 17.069], [7.082, 5.656, 12.905], [5.263, 8.869, 7.91], [0.083, 3.715, 11.686], [10.182, 0.137, 14.869], [6.665, 4.502, 9.059], [4.005, 7.893, 11.701], [1.827, 2.941, 9.491], [0.81, 10.486, 6.372], [0.871, 0.904, 14.054], [8.231, 9.89, 6.505], [3.978, 6.939, 16.799], [6.759, 7.003, 12.035], [3.271, 6.534, 12.138], [0.453, 2.486, 14.032], [0.596, 0.721, 8.758], [7.448, 1.517, 12.028], [6.258, 0.947, 12.932], [3.448, 6.298, 5.897], [4.139, 8.991, 5.607], [7.83, 8.172, 12.361], [2.686, 0.325, 11.875], [7.98, 2.871, 12.875], [2.056, 1.378, 9.076], [3.177, 9.246, 12.245], [9.193, 8.5, 10.104], [5.617, 6.762, 16.829], [6.64, 6.736, 10.448], [6.981, 4.139, 14.981], [10.219, 4.93, 10.618], [3.567, 1.488, 12.552], [1.498, 8.148, 5.477], [10.365, 4.466, 9.065], [0.189, 3.897, 13.294], [6.758, 9.815, 5.847], [2.825, 8.132, 7.688], [6.068, 3.266, 9.987], [8.307, 6.558, 8.358], [2.994, 7.885, 6.08], [4.085, 8.098, 10.111], [2.704, 0.494, 10.258], [7.786, 4.316, 13.61], [8.932, 0.849, 6.897], [1.186, 0.481, 12.496], [9.318, 9.075, 5.579], [3.603, 5.219, 7.158], [0.397, 2.699, 7.15], [4.455, 2.186, 7.544], [5.073, 0.924, 6.708], [5.142, 3.87, 11.154], [0.53, 6.208, 11.07], [5.297, 2.321, 8.944], [10.45, 8.149, 7.687], [1.056, 3.74, 8.258], [5.418, 7.801, 12.48], [9.045, 8.014, 8.516], [8.076, 9.159, 7.938], [2.149, 5.756, 24.463], [7.368, 2.276, 18.743], [9.144, 5.756, 24.46], [9.26, 8.7, 19.053], [0.525, 7.462, 18.653], [3.94, 6.014, 20.417], [0.391, 7.542, 15.226], [7.378, 0.838, 20.413], [9.138, 2.946, 24.519], [2.143, 0.505, 24.469], [0.395, 1.797, 24.097], [0.399, 0.544, 22.513], [9.143, 3.454, 19.116], [9.151, 9.635, 23.0], [9.149, 0.507, 24.471], [0.395, 3.27, 22.711], [3.896, 7.046, 24.095], [6.665, 10.454, 15.835], [5.651, 4.66, 20.867], [5.646, 8.195, 24.522], [7.412, 6.193, 20.362], [5.642, 0.505, 24.456], [2.159, 8.626, 19.374], [7.404, 0.538, 22.513], [2.147, 4.383, 22.992], [9.12, 4.69, 20.756], [2.201, 7.15, 20.711], [0.289, 2.233, 18.766], [5.538, 3.39, 19.198], [5.682, 9.956, 20.75], [9.142, 4.381, 22.993], [7.382, 5.792, 22.513], [0.423, 6.042, 20.377], [3.924, 0.743, 20.374], [7.674, 10.187, 18.752], [5.639, 4.385, 22.996], [2.149, 2.948, 24.52], [3.844, 4.625, 19.041], [2.146, 8.198, 24.521], [2.407, 3.498, 17.011], [2.152, 9.88, 20.934], [7.199, 4.846, 18.812], [7.401, 8.516, 22.71], [9.114, 1.96, 20.612], [5.642, 5.753, 24.474], [9.212, 9.898, 20.793], [3.884, 0.536, 22.508], [9.348, 9.261, 16.977], [5.647, 9.627, 22.992], [5.639, 2.946, 24.52], [0.625, 9.98, 18.861], [3.897, 8.512, 22.702], [9.258, 7.21, 20.599], [3.891, 1.796, 24.089], [2.158, 3.322, 19.093], [3.893, 3.26, 22.694], [3.655, 9.886, 18.829], [7.396, 7.045, 24.097], [0.399, 8.516, 22.7], [0.401, 5.793, 22.508], [7.389, 3.266, 22.701], [0.363, 0.848, 20.392], [0.399, 7.049, 24.091], [2.148, 9.634, 22.994], [3.901, 5.789, 22.511], [7.107, 5.161, 16.732], [5.594, 7.162, 20.308], [2.122, 1.872, 20.565], [7.392, 1.799, 24.091], [9.151, 8.196, 24.523], [3.401, 8.27, 16.098], [8.466, 6.426, 16.047], [0.393, 4.776, 18.761], [5.766, 8.755, 18.499], [7.687, 7.471, 18.729], [5.656, 1.954, 20.647], [0.139, 5.422, 16.415], [9.382, 4.701, 13.901], [10.111, 8.845, 12.649], [8.466, 0.229, 11.694], [8.685, 8.442, 14.922], [1.401, 4.876, 13.723], [2.034, 4.598, 20.82], [1.208, 7.243, 12.962], [3.535, 7.182, 18.418], [7.162, 2.218, 10.59], [4.772, 0.897, 14.574], [3.921, 2.127, 18.844], [3.513, 3.992, 12.611], [4.007, 3.254, 14.823], [8.283, 0.977, 16.772], [1.26, 9.412, 16.363]]}, "structure_after_r2SCAN": {"cell_angstrom": [10.5, 10.5, 30.0], "elements": "Si Si O O O Si O Si Si O O Si O O Si O O O O O O Si O O Si Si Si Si O O O Si O O O O Si O Si O O O O O Si O O O Si O O Si O Si O O Si O O O Si O Si O O O O O Si O Si O O O O Hf O Hf O Hf O O Hf O Hf Hf O O Hf O O O Hf O Hf O Hf O O O Hf O Hf O Hf Hf O Hf O O O O O O O O O O O O Hf O O O O Hf Hf O O Hf O O O Hf Hf Hf O Hf O O Hf O O O O Pm O O Pm O O O Pm O O Pm O O Pm O Pm O Pm Pm", "tags": "01101100010001111011011010111101100111011111110010010011101000001100010021211111222212222112121221111122111221211121212122121212122221222111221111111111111111111111", "positions_angstrom": [[5.265, 9.789, 6.533], [7.573, 5.724, 9.56], [3.522, 5.706, 15.843], [4.364, 3.748, 6.938], [8.619, 5.172, 10.676], [3.919, 4.103, 16.046], [2.082, 4.79, 7.588], [4.171, 7.804, 8.546], [0.012, 1.104, 7.26], [2.231, 0.592, 14.811], [4.382, 6.175, 8.266], [0.307, 8.926, 6.268], [2.952, 1.602, 7.743], [5.393, 3.978, 16.79], [8.982, 9.19, 11.543], [9.042, 4.087, 16.799], [7.12, 5.717, 12.826], [5.263, 8.869, 7.91], [0.191, 3.754, 11.626], [10.173, 0.221, 14.72], [6.665, 4.502, 9.059], [4.004, 7.893, 11.686], [1.836, 2.941, 9.486], [0.81, 10.486, 6.372], [0.893, 0.991, 13.956], [8.231, 9.89, 6.505], [4.077, 7.059, 16.568], [6.774, 7.068, 11.995], [3.296, 6.514, 12.098], [0.516, 2.576, 13.975], [0.596, 0.721, 8.758], [7.499, 1.556, 11.981], [6.313, 1.026, 12.901], [3.448, 6.298, 5.897], [4.139, 8.991, 5.607], [7.838, 8.247, 12.336], [2.688, 0.328, 11.831], [8.086, 2.922, 12.761], [2.056, 1.378, 9.076], [3.112, 9.222, 12.213], [9.202, 8.515, 10.08], [5.72, 6.959, 16.54], [6.667, 6.785, 10.411], [7.078, 4.183, 14.846], [10.226, 4.96, 10.594], [3.572, 1.507, 12.471], [1.498, 8.148, 5.477], [10.365, 4.466, 9.065], [0.255, 3.973, 13.229], [6.758, 9.815, 5.847], [2.825, 8.132, 7.688], [6.082, 3.262, 9.98], [8.307, 6.558, 8.358], [2.994, 7.885, 6.08], [4.081, 8.109, 10.101], [2.727, 0.462, 10.214], [7.858, 4.372, 13.474], [8.932, 0.849, 6.897], [1.177, 0.549, 12.402], [9.318, 9.075, 5.579], [3.603, 5.219, 7.158], [0.397, 2.699, 7.15], [4.455, 2.186, 7.544], [5.073, 0.924, 6.708], [5.183, 3.87, 11.159], [0.503, 6.265, 11.017], [5.297, 2.321, 8.944], [10.45, 8.149, 7.687], [1.056, 3.74, 8.258], [5.424, 7.844, 12.445], [9.045, 8.014, 8.516], [8.076, 9.159, 7.938], [2.316, 5.82, 24.139], [7.551, 2.306, 18.392], [9.312, 5.82, 24.136], [9.393, 8.726, 18.753], [0.672, 7.508, 18.275], [4.096, 6.08, 20.107], [0.491, 7.622, 15.0], [7.54, 0.9, 20.105], [9.305, 3.011, 24.195], [2.311, 0.57, 24.145], [0.563, 1.862, 23.773], [0.567, 0.608, 22.19], [9.326, 3.502, 18.79], [9.318, 9.699, 22.676], [9.317, 0.572, 24.147], [0.562, 3.335, 22.387], [4.064, 7.11, 23.772], [6.483, 10.63, 15.779], [5.813, 4.724, 20.558], [5.813, 8.26, 24.199], [7.57, 6.23, 20.065], [5.809, 0.57, 24.132], [2.345, 8.68, 19.036], [7.572, 0.603, 22.189], [2.315, 4.448, 22.668], [9.292, 4.74, 20.428], [2.338, 7.219, 20.39], [0.452, 2.274, 18.455], [5.694, 3.45, 18.894], [5.854, 10.006, 20.448], [9.309, 4.446, 22.67], [7.55, 5.856, 22.19], [0.592, 6.097, 20.061], [4.093, 0.795, 20.052], [7.784, 10.192, 18.48], [5.807, 4.45, 22.672], [2.316, 3.012, 24.196], [3.991, 4.667, 18.767], [2.314, 8.262, 24.198], [2.567, 3.54, 16.734], [2.301, 9.933, 20.595], [7.327, 4.88, 18.536], [7.568, 8.581, 22.387], [9.277, 2.005, 20.29], [5.809, 5.818, 24.15], [9.397, 9.947, 20.464], [4.052, 0.601, 22.184], [9.403, 9.326, 16.715], [5.815, 9.692, 22.668], [5.806, 3.01, 24.196], [0.808, 10.026, 18.495], [4.065, 8.577, 22.379], [9.429, 7.26, 20.286], [4.059, 1.861, 23.766], [2.315, 3.374, 18.79], [4.061, 3.324, 22.371], [3.869, 9.921, 18.548], [7.563, 7.11, 23.774], [0.567, 8.581, 22.377], [0.568, 5.858, 22.185], [7.556, 3.33, 22.377], [0.534, 0.891, 20.06], [0.567, 7.114, 23.768], [2.316, 9.698, 22.67], [4.068, 5.854, 22.188], [7.238, 5.304, 16.502], [5.772, 7.222, 20.027], [2.287, 1.922, 20.25], [7.559, 1.864, 23.768], [9.319, 8.26, 24.199], [3.31, 8.354, 15.994], [8.583, 6.54, 15.764], [0.576, 4.831, 18.441], [5.922, 8.781, 18.311], [7.84, 7.476, 18.413], [5.833, 2.011, 20.332], [0.216, 5.572, 16.206], [9.443, 4.799, 13.755], [10.164, 8.834, 12.569], [8.52, 0.262, 11.662], [8.886, 8.479, 14.672], [1.454, 4.967, 13.671], [2.187, 4.663, 20.511], [1.261, 7.238, 12.841], [3.753, 7.228, 18.214], [7.198, 2.218, 10.53], [4.785, 1.044, 14.494], [4.088, 2.172, 18.534], [3.486, 3.978, 12.497], [4.139, 3.366, 14.584], [8.28, 0.936, 16.561], [1.248, 9.484, 16.152]]}, "notes_on_the_results": {"known_limit": "Where our DFT code holds a lanthanide's 4f shell in the core, it uses pslibrary's PAW files with an added f projector. That projector was set by agreement with VASP, so a repeat in VASP isn't wholly independent. "}, "run_times": ["melt and quench of 2 cells with the learned potential PET-MAD, 64 runs (164 atoms): 2,072 to 5,028 s each on 4 vCPUs (AMD EPYC, Intel Xeon).", "r²SCAN relaxation in our DFT code, 128 runs (164 atoms): 156 to 1,005 s each on 16 vCPUs (AMD EPYC, Intel Xeon).", "HSE06 single point in our DFT code, 4 runs (164 atoms): 430 to 716 s each on 16 vCPUs (AMD EPYC, Intel Xeon)."]}